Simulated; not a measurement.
{"formula": "Co5V2O8(OH)4", "space_group": "C2/m", "property": "relaxed structure and formation energy", "method": {"name": "r²SCAN+U (U = 2.3 eV on Co and 1 eV on V)", "program": "dft", "known_error": "On oxides and halides with a U in our tests, it missed measured formation enthalpies by 0.03 eV per atom and volumes by 1% on average. Its competing phases and elements may have used any of our builds. Put on one zero, their energies agreed within 0.13 meV per atom in nine of ten, but about one magnetic run in fifty ended in another state."}, "notes": ["A learned potential took the relaxation's first steps, and DFT finished it. No distortion of lower symmetry was looked for, except any that an order of spins or orbitals brings, so the crystal may be unstable against one.", "The hull is built from a list of measured and predicted phases of these elements, in the same method. Most of those were relaxed by a learned potential and then loosely by DFT, which in a few left the potential's cell as it was.", "The energies of the metals with a U, and of O₂, F₂ and Cl₂, each have a shift that is fitted to measured formation enthalpies.", "A label such as Co1 counts that element's sites, in the structure's order.", "The formation energy is relative to Co's fitted energy, V's fitted energy, O₂'s fitted energy and H₂ molecules.", "Our list of phases has no other structure of this formula, so none was compared.", "In our tests on oxides, the gap in r²SCAN with a U missed measured ones by 0.5 eV on average, and was about as often too wide as too narrow.", "r²SCAN+U can choose the wrong magnetic order, or give one to a crystal that really has none."], "caution": "Some of these results are doubtful; see the notes after them.", "structure": {"cell": {"a": 9.56, "b": 9.162, "c": 5.198, "beta": 98.53}, "sites": [["Co", "2a", 0, 0, 0], ["Co", "4g", 0, 0.3455, 0], ["Co", "4h", 0, 0.179, 0.5], ["V", "4i", 0.311, 0, 0.4462], ["O", "4i", 0.1256, 0, 0.3815], ["O", "4i", 0.3765, 0, 0.1549], ["O", "8j", 0.1051, 0.1735, 0.8632], ["O", "8j", 0.1304, 0.3491, 0.3736], ["H", "8j", 0.2058, 0.1693, 0.8596]], "relaxed_in": "r²SCAN+U (U = 2.3 eV on Co and 1 eV on V)", "before_relaxation": {"source": "a guess, made by putting other elements into another crystal's structure, and relaxing or resizing it with learned potentials", "space_group": "C2/m", "cell": {"a": 9.488, "b": 9.064, "c": 5.16, "beta": 97.54}, "sites": [["Co", "2a", 0, 0, 0], ["Co", "4g", 0, 0.3471, 0], ["Co", "4h", 0, 0.1756, 0.5], ["V", "4i", 0.311, 0, 0.4522], ["O", "4i", 0.1233, 0, 0.3879], ["O", "4i", 0.374, 0, 0.1508], ["O", "8j", 0.1017, 0.1714, 0.8473], ["O", "8j", 0.1309, 0.3463, 0.3641], ["H", "8j", 0.2033, 0.1701, 0.8345]]}}, "values": {"formation_energy_eV_per_atom": -1.617, "energy_above_hull_meV_per_atom": 0, "band_gap_eV": 2.64, "gap_is_direct": false, "least_direct_gap_eV": 2.66, "density_g_per_cm3": 4.37, "volume_Å3_per_atom": 9.79, "magnetic_order": "ferrimagnetic", "kind_of_order_is_decided_in_this_method": false, "net_moment_μB_per_formula_unit": 3.0, "dimensions_of_bonding": 3, "is_polar": false, "nearest_neighbours_Å": {"O–H": 0.97, "V–O": 1.72, "Co–O": 2.0}, "neighbours": {"Co1, Co2 and Co3": "6 O at 2.00 to 2.17 Å [CoO₆ octahedron, angles 79 to 101°]", "V": "4 O (3 at 1.72 and 1 at 1.75 Å) [VO₄ tetrahedron]", "O1": "1 V at 1.75 Å and 3 Co (1 at 2.16 and 2 at 2.17 Å)", "O2 and O4": "1 V at 1.72 Å and 2 Co at 2.08 to 2.16 Å", "O3": "1 H at 0.97 Å and 3 Co (1 at 2.00, 1 at 2.05 and 1 at 2.06 Å)", "H": "1 O at 0.97 Å, facing 1 O at 2.12 Å (O–H···O 147°)"}, "shortest_distances_of_other_pairs_Å": {"Co–Co": 2.83, "Co–V": 3.44, "V–V": 3.57}, "lowest_mixture_of_other_formulas": [{"formula": "Co3V2O8", "space_group": "Cmce", "share_of_atoms": 0.565, "formation_energy_eV_per_atom": -1.917, "structure_is_from": "the Materials Project"}, {"formula": "Co(OH)2", "space_group": "C2/m", "share_of_atoms": 0.435, "formation_energy_eV_per_atom": -1.163}], "energy_above_that_mixture_meV_per_atom": -27}, "notes_on_the_results": {"notes": ["Through its 6 O, Co1 shares edges with 6 Co, and corners with 2 V. Through its 6 O, Co2 shares edges with 4 Co, and corners with 4 V. Through its 6 O, Co3 shares edges with 5 Co, and corners with 4 V. Through its 4 O, V shares corners with 9 Co.", "The magnetic order is undecided, since the lowest states are too close to rank with confidence.", "The gap depends on the order: in r²SCAN+U and on the same k-points, another state, with opposed spins and no net moment, has a gap that is 0.05 eV wider.", "Occupations of the d shells' natural orbitals, out of 1 for each spin, with U = 2.3 eV on Co and 1 eV on V: Co1, majority 1.00 × 3, 0.99 × 2 and minority 0.99 × 2, 0.13, 0.10, 0.03; Co2, majority 1.00 × 2, 0.99 × 3 and minority 0.99 × 2, 0.13, 0.11, 0.04; Co3, majority 1.00 × 3, 0.99 × 2 and minority 0.99 × 2, 0.14, 0.09, 0.04; V, 0.35, 0.34 × 2, 0.30, 0.29 in both spins.", "The electrons with a U may settle in several states, and this is the lowest that a search found in this cell. The orbitals with a U have less symmetry than the starting structure, and the atoms were free to follow.", "The band gap runs from the top of the valence bands at Γ in the majority spin to the bottom of the conduction bands at a point near k = (0.03, 0.03, −0.34) in the other. The least direct gap within one spin lies at Γ. Here k is in the reciprocal axes of the conventional cell."]}, "run_times": {"relaxation_and_ground_state": ["The learned potential PET-OMat, first guess at the structure, which DFT may not use (23 atoms): 11 s on 4 vCPUs (AMD EPYC).", "r²SCAN+U single point, 13 runs (23 atoms): from 18 s (30 k-points, light settings) to 1.8 min (48 k-points, spin-polarised) on 4 vCPUs (Intel Xeon), summing to 9.9 min.", "r²SCAN+U single point, 26 runs (spin-polarised, light settings): from 10 s (23 atoms, 30 k-points) to 34 s (46 atoms, 16 k-points) on 16 vCPUs (Intel Xeon), summing to 9.7 min.", "r²SCAN+U search for the lowest filling of the orbitals, 2 runs (23 atoms, 12 k-points, spin-polarised, light settings): 54 s to 16 min each on 4 vCPUs (Intel Xeon).", "r²SCAN+U relaxation, 6 runs (spin-polarised): from 24 s (23 atoms, 48 k-points, 4 steps) to 5.5 min (46 atoms, 96 k-points, 5 steps) on 16 vCPUs (Intel Xeon), summing to 12 min.", "r²SCAN+U single point with band energies, 2 runs (23 atoms, 192 k-points, spin-polarised): 82 s (bands at 30 k-points) and 94 s (bands at 155 k-points) on 16 vCPUs (Intel Xeon).", "Together these used 8.3 vCPU-hours."]}}